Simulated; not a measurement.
{"subject": "Segregation of H as an interstitial to the Σ3 (112)[1-10] symmetric tilt boundary of RhAl (CsCl type)", "series": ["Guests as interstitials at the Σ3 (112)[1-10] symmetric tilt boundary of RhAl (CsCl type), in which the guest changes", "H as an interstitial at the grain boundaries of RhAl (CsCl type), in which the boundary changes"], "method": "Plane-wave PAW r²SCAN, at a cutoff of 510 eV, with no spin–orbit coupling, zero-point energy or entropy. The periodic cell has 192 sites and one guest for every 0.87 nm² of the boundary, 9.9 Å from its images. Its size is fixed, and its second boundary, whose atoms are held, is 14.8 Å away. The learned potential PET-MAD proposed forms at the boundary from 63 starts. r²SCAN relaxed 6 of those forms, mostly the likeliest to be lowest. The perfect crystal, in a cell of 128 sites, was searched likewise. Throughout, the perfect crystal included, the guest is an added atom. It may prefer another sort of site, which isn't compared here. A guest beside a vacancy wasn't tried, and a large one may lie lower there. Relaxations ran to 0.015 eV/Å, looser than the program's default, on 4 k-points with a Gaussian smearing of 0.25 eV. Each energy is a single point on 22 k-points, at a smearing of 0.15 eV, with a search for lower electronic states, extrapolated to no smearing. In those the program solves a few k-points and interpolates to the rest, which isn't its default, and the search's trials take a coarser mesh. The other cells' meshes are about as dense. The other methods are such single points on r²SCAN's lowest structures, scaled to their own volume of RhAl: PBEsol (480 eV, lengths × 0.9977) and RPBE (480 eV, lengths × 1.0142). Neighbours are an element's atoms up to 1.25 times as far as its nearest. A segregation energy is a form's energy less that of the guest's lowest form in the perfect crystal, so a negative one means that the boundary binds it. Whether the guest would dissolve or precipitate isn't tested.", "known_errors": "In our tests on 6 cases in conducting compounds, twice the area moved the lowest segregation energy by 0.03 eV on average (3% of the mean size, and at most 0.05 eV), and the change in the work of separation by 0.02 eV on average (2% of the mean size, and at most 0.03 eV). Harder searches on other potentials found a form over 0.05 eV lower, in the bulk or at the boundary, in 1 of 20 random cases, and on the faces in 1 of 20. The wider cells were of NiAl, RuAl and TiN, the searches were in those, ZrN and TaN, and neither had a silicide or an antisite. An added guest in a conducting compound has many forms. ", "lab_check": "Too few measurements could be compared to pass or fail our segregation energies in conducting compounds. Against the only one, a loosely measured free energy in NiAl, r²SCAN bound the guest too strongly, by 438% of the measured size.", "clean_boundary": {"method": "r²SCAN", "crystal": "CsCl type", "sigma": 3, "disorientation_deg": 60.0, "energy_J_m2": 0.646, "excess_volume_A": 0.18, "work_of_separation_J_m2": 3.93, "roomiest_hole_radius_A": 1.9, "roomiest_hole_radius_in_the_bulk_A": 1.67, "repeat_in_coincidence_cells": 1, "found_by": "A search of 1,212 trials on interatomic potentials, ranked by the learned PET-MAD, varied the grains' slide, the boundary's number of atoms and its repeat, at the crystal's composition. r²SCAN relaxed the lowest candidates, and this is the lowest of those that ended soundly, or the simplest that ties with it."}, "in_the_perfect_crystal": [{"form": "interstitial", "r²SCAN": {"nearest_site_of_the_clean_cell_A": 1.49, "guest_to_neighbours_A": {"Rh": [1.63, 1.63], "Al": [2.14, 2.14, 2.15, 2.15]}, "guest_Voronoi_volume_A3": 7.5, "largest_move_of_the_host_A": 0.14, "guest_Bader_charge_e": -0.4}}], "at_the_boundary": [{"form": "interstitial, on the plane", "such_places_per_nm2": 4.6, "r²SCAN": {"nearest_site_of_the_clean_cell_A": 1.63, "guest_to_neighbours_A": {"Rh": [1.69, 1.69], "Al": [2.18, 2.19, 2.23, 2.23]}, "guest_Voronoi_volume_A3": 8.3, "largest_move_of_the_host_A": 0.09, "guest_Bader_charge_e": -0.38, "segregation_energy_eV": -1.02}}, {"form": "interstitial, on the plane", "such_places_per_nm2": 9.2, "r²SCAN": {"nearest_site_of_the_clean_cell_A": 1.69, "guest_to_neighbours_A": {"Rh": [1.75, 1.75, 1.8], "Al": [1.93]}, "guest_Voronoi_volume_A3": 8.4, "largest_move_of_the_host_A": 0.12, "guest_Bader_charge_e": -0.35, "segregation_energy_eV": -0.83}}, {"form": "interstitial, 1.0 Å from the plane", "such_places_per_nm2": 18.41, "r²SCAN": {"nearest_site_of_the_clean_cell_A": 1.59, "guest_to_neighbours_A": {"Rh": [1.66, 1.72], "Al": [1.88, 1.9]}, "guest_Voronoi_volume_A3": 8.0, "largest_move_of_the_host_A": 0.15, "guest_Bader_charge_e": -0.51, "segregation_energy_eV": -0.39}}, {"form": "interstitial, 1.3 Å from the plane", "such_places_per_nm2": 18.41, "r²SCAN": {"nearest_site_of_the_clean_cell_A": 1.58, "guest_to_neighbours_A": {"Rh": [1.66, 1.71], "Al": [1.87, 1.89]}, "guest_Voronoi_volume_A3": 8.2, "largest_move_of_the_host_A": 0.16, "guest_Bader_charge_e": -0.5, "segregation_energy_eV": -0.37}}, {"form": "interstitial, 2.6 Å from the plane", "such_places_per_nm2": 9.2, "r²SCAN": {"nearest_site_of_the_clean_cell_A": 1.44, "guest_to_neighbours_A": {"Rh": [1.62, 1.64], "Al": [2.02, 2.15, 2.16, 2.22]}, "guest_Voronoi_volume_A3": 7.4, "largest_move_of_the_host_A": 0.18, "guest_Bader_charge_e": -0.39, "segregation_energy_eV": -0.28}}, {"form": "interstitial, 3.7 Å from the plane", "such_places_per_nm2": 9.2, "r²SCAN": {"nearest_site_of_the_clean_cell_A": 1.48, "guest_to_neighbours_A": {"Rh": [1.63, 1.65], "Al": [2.12, 2.15, 2.15, 2.17]}, "guest_Voronoi_volume_A3": 7.6, "largest_move_of_the_host_A": 0.16, "guest_Bader_charge_e": -0.39, "segregation_energy_eV": -0.21}}], "lowest_form": {"segregation_energy_eV": {"r²SCAN": -1.02, "PBEsol": -0.97, "RPBE": -0.93}, "agreement": "The methods agree on the sign. In r²SCAN, PBEsol and RPBE the boundary binds the guest. They span 0.09 eV, or 9% of the largest."}, "cohesion": {"method": "The cell is parted at the weakest cut that was found for the clean boundary (others may be as weak) by 13 Å of vacuum, with a dipole correction, and relaxed. The change in the work of separation is the guest's energy on the faces less that in its lowest form at the boundary (Rice and Wang's measure), so a positive one strengthens it and a negative one embrittles it. This is ideal brittle parting, with no plasticity, and it matters only as far as the guest gathers there. r²SCAN relaxed 5 of the potential's forms on the faces.", "lab_check": "Too few measurements could be compared to pass or fail our changes to cohesion in conducting compounds. r²SCAN had the right sign for 0 of 2 guests that mechanical tests find to strengthen NiAl's boundaries, or for 2 of 2 with the guest left where the cut finds it. No other compound was checked.", "with_the_guest_in_its_lowest_form_on_or_just_under_either_face": {"form": "added, 1.2 Å beyond the outermost plane of a face that ends in Al and Rh", "r²SCAN": {"guest_to_neighbours_A": {"Rh": [1.68], "Al": [1.87]}, "largest_move_of_the_host_A": 0.05, "guest_Bader_charge_e": -0.45, "change_in_work_function_eV": 0.09, "segregation_energy_eV": -1.8}, "change_in_work_of_separation_eV_per_guest": {"r²SCAN": -0.78, "PBEsol": -0.68, "RPBE": -0.67}, "at_this_coverage": {"r²SCAN": {"J_m2": -0.14, "percent_of_the_clean_work": -3.7}}, "agreement": "The methods agree on the sign. In r²SCAN, PBEsol and RPBE it lowers the work of separation of the boundary. They span 0.11 eV, or 14% of the largest."}, "with_the_guest_left_where_that_cut_finds_it": "the same form"}, "structure": {"about": "The lowest form at the boundary, relaxed in r²SCAN, in Å, from the guest outwards. The boundary is normal to z.", "cell": [[8.425, 5.159, 0.0], [-8.425, 5.159, 0.0], [0.0, 0.0, 29.547]], "atoms": "H 0.00 0.00 0.00; Rh 0.01 0.90 -1.44; Rh 0.00 0.90 1.44; Al -2.18 0.01 0.00; Al 2.19 0.01 0.00; Al 0.00 -1.76 1.37; Al 0.00 -1.76 -1.37; Rh -2.09 -2.57 0.00; Rh 2.10 -2.57 0.00; Rh -2.12 2.59 0.00; Rh 2.13 2.59 0.00; Rh -2.10 -0.85 -2.51; Rh -2.10 -0.85 2.51; Rh 2.11 -0.85 2.51; Rh 2.11 -0.85 -2.51; Al 0.00 3.44 -1.34; Al 0.00 3.44 1.34; Al -2.12 1.75 -2.49; Al -2.12 1.75 2.49; Al 2.12 1.75 2.49; Al 2.13 1.75 -2.49; Al 0.00 0.02 -3.76; Al 0.00 0.02 3.76; Rh 0.00 -4.29 1.38; Rh 0.01 -4.29 -1.38; Rh -4.22 0.88 -1.38; Rh -4.22 0.88 1.38; Rh 4.23 0.88 1.38; Rh 4.23 0.88 -1.38; Rh 0.00 -2.55 -3.79; Rh 0.00 -2.55 3.79; Rh 0.00 2.62 -3.78; Rh 0.00 2.62 3.78; Al -2.10 -3.41 -2.49; Al -2.10 -3.41 2.49; Al 2.11 -3.41 2.49; Al 2.11 -3.41 -2.49; Al -4.21 -1.72 1.34; Al -4.21 -1.72 -1.34; Al 4.22 -1.72 1.34; Al 4.22 -1.72 -1.34; Rh -2.11 0.89 -4.96; Rh -2.11 0.90 4.96; Rh 2.11 0.90 4.96; Rh 2.11 0.89 -4.96; Al -4.21 0.03 -3.73; Al -4.21 0.03 3.73; Al 4.22 0.03 3.73; Al 4.22 0.03 -3.73; Al -2.10 -1.68 -4.95; Al -2.10 -1.68 4.95; Al 2.11 -1.68 4.95; Al 2.11 -1.68 -4.95; Rh -4.21 -2.54 -3.78; Rh -4.21 -2.54 3.78; Rh 4.21 -2.54 3.78; Rh 4.21 -2.54 -3.78; Rh 0.00 -0.82 6.19; Rh 0.00 -0.82 -6.19; Al -6.31 0.01 0.00; Al 6.33 0.01 0.00; Al 0.00 -5.13 3.74; Al 0.00 -5.13 -3.74; Al -2.10 3.48 -4.95; Al -2.10 3.48 4.95; Al 2.11 3.48 -4.95; Al 2.11 3.48 4.95; Al 0.00 1.76 -6.18; Al 0.00 1.76 6.18; Rh -6.31 -0.85 -2.52; Rh -6.31 -0.85 2.52; Rh 6.32 -0.85 2.52; Rh 6.32 -0.85 -2.52; Al 0.00 -3.40 -6.18; Al 0.00 -3.40 6.19; Rh -4.21 -0.81 -6.18; Rh -4.21 -0.81 6.18; Rh 4.21 -0.81 6.18; Rh 4.21 -0.81 -6.18; Rh 0.00 4.34 -6.18; Rh 0.00 4.34 6.18; Al -4.21 1.76 -6.18; Al -4.21 1.76 6.18; Al 4.21 1.76 6.18; Al 4.21 1.76 -6.18; Al -2.11 0.04 -7.39; Al 2.11 0.04 7.39; Al -2.11 0.04 7.39; Al 2.11 0.04 -7.39; Rh -6.32 0.89 -4.96; Rh -6.32 0.90 4.96; Rh 6.32 0.90 4.96; Rh 6.32 0.89 -4.96; Rh 2.11 -2.53 7.39; Rh -2.11 -2.53 7.39; Rh -2.11 -2.53 -7.39; Rh 2.11 -2.53 -7.39; Rh -2.11 2.62 -7.39; Rh 2.11 2.62 7.39; Rh 2.11 2.62 -7.39; Rh -2.11 2.62 7.39; Rh 0.00 0.90 -8.60; Rh 0.00 0.90 8.60; Al 0.00 -1.67 8.61; Al 0.00 -1.67 -8.61; Al 0.00 3.49 8.60; Al 0.00 3.49 -8.60; Rh 0.00 -4.26 -8.60; Rh 0.00 -4.26 8.60; Rh 4.21 0.90 -8.60; Rh 4.21 0.90 8.60; Rh -4.21 0.90 -8.60; Rh -4.21 0.90 8.60; Al 4.21 -1.67 8.60; Al 4.21 -1.67 -8.60; Al -4.21 -1.67 8.60; Al -4.21 -1.67 -8.60; Al -6.32 0.04 -7.39; Al -6.32 0.04 7.39; Al 6.32 0.04 7.39; Al 6.32 0.04 -7.39; Rh 2.10 -0.81 9.82; Rh 2.10 -0.81 -9.82; Rh -2.11 -0.81 9.82; Rh -2.11 -0.81 -9.82; Al 2.10 1.77 9.83; Al 2.10 1.77 -9.83; Al -2.11 1.77 9.83; Al -2.11 1.77 -9.83; Al 2.10 -3.39 9.83; Al 2.10 -3.39 -9.83; Al -2.11 -3.39 9.83; Al -2.11 -3.39 -9.83; Al 0.00 0.06 -11.05; Al 0.00 0.06 11.05; Rh 0.00 -2.53 11.00; Rh 0.00 -2.53 -11.00; Rh 0.00 2.63 11.00; Rh 0.00 2.63 -11.00; Rh 6.32 -0.81 -9.82; Rh 6.32 -0.81 9.82; Rh -6.32 -0.81 9.82; Rh -6.32 -0.81 -9.82; Al 4.21 0.06 -11.05; Al 4.21 0.06 11.05; Al -4.21 0.06 -11.05; Al -4.22 0.06 11.05; Rh 4.21 -2.53 11.00; Rh 4.21 -2.53 -11.00; Rh -4.22 -2.53 11.00; Rh -4.22 -2.53 -11.00; Al 0.00 -5.10 -11.05; Al 0.00 -5.10 11.05; Rh 2.10 0.94 12.26; Rh 2.10 0.94 -12.26; Rh -2.11 0.94 12.26; Rh -2.11 0.94 -12.26; Al 2.10 -1.66 -12.29; Al 2.10 -1.66 12.29; Al -2.11 -1.66 -12.29; Al -2.11 -1.66 12.29; Al 2.10 3.50 -12.29; Al 2.10 3.50 12.29; Al -2.11 3.50 -12.29; Al -2.11 3.50 12.29; Rh 0.00 -0.79 -13.40; Rh 0.00 -0.79 13.40; Al 0.00 1.81 13.43; Al 0.00 1.81 -13.43; Rh 6.31 0.94 12.26; Rh 6.31 0.94 -12.26; Rh -6.32 0.94 12.26; Rh -6.32 0.94 -12.26; Al 0.00 -3.35 13.43; Al 0.00 -3.35 -13.43; Rh 4.21 -0.79 -13.40; Rh 4.21 -0.79 13.40; Rh -4.22 -0.79 -13.40; Rh -4.22 -0.79 13.40; Rh 0.00 4.37 -13.40; Rh 0.00 4.37 13.40; Al 4.21 1.81 13.43; Al 4.21 1.81 -13.43; Al -4.22 1.81 13.43; Al -4.22 1.81 -13.43; Al 2.10 0.09 -14.77; Al -2.11 0.09 -14.77; Rh 2.10 -2.49 -14.77; Rh -2.11 -2.49 -14.77; Rh 2.10 2.67 -14.77; Rh -2.11 2.67 -14.77; Al 6.31 0.09 -14.77; Al -6.32 0.09 -14.77"}, "run_times": ["relaxations with the learned potential PET-MAD, which propose the guest's sites, 3 runs (128 to 192 atoms): 150 to 531 s each on 16 vCPUs (AMD EPYC).", "r²SCAN relaxation, 2 runs (128 to 129 atoms): 116 to 185 s each on 8 vCPUs (AMD EPYC, Intel Xeon).", "r²SCAN single point, with a search for lower electronic states, in the DFT code, 2 runs (128 to 192 atoms): 575 to 1,243 s each on 16 vCPUs (Intel Xeon).", "r²SCAN single point, with a search for lower electronic states, in the DFT code, 10 runs (129 to 193 atoms): 31 to 89 s each on one H200.", "PBEsol stresses of the perfect crystal, for its lattice, in the DFT code (2 atoms): 10 s on 16 vCPUs (AMD EPYC).", "PBEsol single point, with a search for lower electronic states, in the DFT code, 6 runs (128 to 193 atoms): 23 to 37 s each on one H200.", "RPBE stresses of the perfect crystal, for its lattice, in the DFT code (2 atoms): 8 s on 16 vCPUs (AMD EPYC).", "RPBE single point, with a search for lower electronic states, in the DFT code, 6 runs (128 to 193 atoms): 23 to 43 s each on one H200.", "r²SCAN relaxation (192 atoms): 140 s on 16 vCPUs (AMD EPYC).", "r²SCAN relaxation, 14 runs (192 to 193 atoms): 10 to 31 s each on one H200."]}